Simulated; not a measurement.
{"formula": "Ba2HoNbO6", "space_group": "Fm-3m", "property": "electronic permittivity and Born charges", "method": {"name": "HSE06 perturbation theory, with the ions held, on the structure from r²SCAN", "program": "our DFT code", "known_error": "In our tests of HSE06 on 19 crystals without moments, the electronic permittivity was typically 2% from the measured one, and at worst 35% too low, but no tested crystal had 4f in the core."}, "notes": ["The indices and the reflectance, at normal incidence, hold well below the gap and above the vibrations, and the polarisability is by Clausius and Mossotti's relation.", "Tensors have x along a and y in the plane of a and b, and a Born tensor is that of the atom at its site's listed position, with a row for each direction of the field.", "The remaining notes are on the crystal's structure and ground state.", "Ho is calculated as trivalent, with its 4f electrons held in the core, so their moment and levels are left out. Its PAW file is pslibrary's, regenerated with an added f projector that was set by agreement with VASP.", "The gap in r²SCAN is usually too narrow, but the 4f levels that are left out, above all Pr's and Tb's, can really lie inside a wide gap, and make the real one narrower still."], "caution": "Some of these results are doubtful; see the notes after them.", "values": {"electronic_permittivity": 4.22, "refractive_index": 2.05, "principal_refractive_indices": [2.053, 2.053, 2.053], "birefringence": 0.0, "reflectance_below_the_gap": 0.119, "electronic_polarisability_Å3_per_formula_unit": 18.6, "electronic_permittivity_tensor": [[4.22, 0, 0], [0, 4.22, 0], [0, 0, 4.22]], "born_charges_e": [{"site": "Ba", "mean": 2.74}, {"site": "Ho", "mean": 4.76}, {"site": "Nb", "mean": 6.76}, {"site": "O", "mean": -2.83, "tensor": [[-4.65, 0, 0], [0, -1.93, 0], [0, 0, -1.93]]}]}, "structure": {"cell": {"a": 8.439}, "sites": [["Ba", "8c", 0.25, 0.25, 0.25], ["Ho", "4a", 0, 0, 0], ["Nb", "4b", 0.5, 0.5, 0.5], ["O", "24e", 0.2635, 0, 0]], "relaxed_in": "r²SCAN", "starting_structure": "a calculated one from the Materials Project"}, "ground_state": {"method": "r²SCAN", "program": "our DFT code", "energy_above_hull_meV_per_atom": 0, "magnetic_order_without_4f_moments": "none"}, "notes_on_the_results": {"notes": ["The structure's stability wasn't tested in HSE06. In r²SCAN a vibration at Γ is imaginary, at 69i cm⁻¹."]}, "run_times": {"this_property": ["Our DFT code, HSE06 single point (10 atoms, 16 k-points): 7 s on 16 vCPUs (Intel Xeon).", "Our DFT code, HSE06 DFPT permittivity and Born charges with their ground state (10 atoms, 16 k-points, 32-point k-mesh for the field's response in a reduced basis, 384-point k-mesh for the sum of the electric susceptibility, 2×2×2 k-mesh for the exact exchange in that response): 6.1 min on 16 vCPUs (Intel Xeon).", "Together these used 99 vCPU-minutes."]}}